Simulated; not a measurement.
{"property": "hyperfine couplings of a paramagnetic defect, as ESR and ENDOR would see them", "host": "θ-Al₂O₃", "formula": "Al2O3", "defect": "Si on a site of Al next to an interstitial H", "symbol": "Si_Al–H_i", "charge": 1, "spin_S": "1/2", "lies_on": "site 1 of Al's 2 kinds (4 O at a mean 1.77 Å in the crystal)", "method": "Every coupling is calculated by DFT, and not measured, in the plane-wave PAW program VASP 6.6.1 (a patched build), with the tensors as in Szász, Hornos, Marsman and Gali (Phys. Rev. B 88, 075202). Each is under its method's name: the screened hybrid HSE06; DD-PBE0, an unscreened hybrid with a share of 1/ε∞ = 0.332 of exact exchange (with ε∞ from r²SCAN in our DFT code); the meta-GGA r²SCAN; or the GGA PBEsol. With less exact exchange a trapped carrier tends to spread further. The cell has 190 sites, on r²SCAN's lattice from our DFT code, with the Γ point alone, a cutoff of 400 eV and the PAW files Al_GW, H, O and Si_GW. The starting structure and the spin came from an earlier search over sites, shapes and spins, in r²SCAN and HSE06 in our DFT code. HSE06 relaxed it at that spin, aiming at forces under 0.05 eV/Å. Each method was then made self-consistent at that one structure and spin, from HSE06's orbitals. The contact term includes VASP's perturbative term for the core's polarisation at O, which VASP finds with a GGA's potential in every method. It leaves out the frozen core's polarisation at Al and Si. The calculation is scalar-relativistic, with no spin–orbit coupling, and so has no g shift and no orbital term. It has no vibrations either. Nuclear spins, moments and abundances are from EasySpin's table, after Stone (IAEA INDC(NDS)-0658 and 0650).", "lab_check": "For nuclei other than transition-metal guests' own, the method passed its check against 73 measured couplings of 45 centres: HSE06's median error in a coupling's size was 7%, with 65 within 30%. DD-PBE0's was 7%, r²SCAN's 10% and PBEsol's 19%. HSE06's median error in 16 measured quadrupole couplings' sizes was 8%, and 58 of 71 centres had the point group of their source's model. Signs weren't checked, and many of the measured values were read from abstracts or from others' tables. Another 8 measured centres have no finished calculation.", "known_error": "In tests in HSE06 on a few centres, the largest coupling of the atom with the most spin changed by up to 7% in a cell twice as large (5 centres, in SiC, AlN, Si₃N₄ and HfO₂), by up to 3% with a higher cutoff and finer grids (9 centres), and by under 1% when relaxed further (10). In the first two of those tests, weaker couplings changed by up to 11% and 6%. All of those were at the Γ point. For five more centres in smaller cells of InGaZnO₄, In₂O₃ and ZnO, three of them at a mean-value point, the higher cutoff and finer grids changed none by over 4%. In narrower gaps the spin reaches further, and the errors are larger: for Se⁺ in Si, in PBEsol, 512 sites on a mesh changed the nearest Si's coupling by about 20%, and a weaker one by over a factor of two. Each PAW file was tested on a few small radicals or free ions, against all-electron X2C in PySCF in the same functional, with the coupling's operator by our own code. Each isotope below has VASP's error in a for the worst test with s-like spin, and for the worst with pure p or d spin, whose a comes from polarisation alone, where there was such a test. Those errors are percentages of the all-electron HSE06 value, and a positive one lies on the side away from zero. With p or d spin, much of r²SCAN's and PBEsol's difference from HSE06 in a is this error in the core's treatment, so b and the atoms' spins compare the functionals more fairly. The field gradients weren't tested in that way. Quadrupole couplings of B, Zn, Ga, Ge and In may be somewhat off. Searching 61 defects again, with three times the random moves, found a lower state at 7 of their 183 stable charges (4%).", "definitions": "Couplings are for H = S·A·I, with the state's whole spin S, and include the sign of the isotope's magnetic moment. The isotropic part a is the contact term. The axial part b is half of the dipolar principal value of largest size, so an axial tensor has a + 2b along its axis and a − b across it. At g = 2, 28.0 MHz splits a line by 1 mT. Vzz is the electric field gradient's principal value of largest size, and η is |Vxx − Vyy|/|Vzz|. In the methods other than HSE06, b and Vzz are from the principal values whose axes lie nearest to HSE06's. An atom's spin is the net spin, in electrons, of all the space that is nearer to it than to any other atom, so a vacancy's is shared among its neighbours. The parts by angular momentum are those within its PAW sphere, which misses much of a diffuse orbital and can take in some of a neighbour's. Places are in Å from the defect's middle. They and the axes are in the Cartesian frame of the primitive cell below. A small v is a vacancy.", "notes": ["In the search this charge was never the lowest, at any Fermi level in the gap, so it would be seen only out of equilibrium, as after light or irradiation.", "The quadrupole coupling of Al may be somewhat too small, through its PAW file."], "structure_in_HSE06": {"in_words": "One Si lies on a 4-fold site of Al, with 4 O at 1.66 to 1.70 Å and 1 H at 1.92 Å. One H lies between the sites, with 1 O at 1.41 Å. Those two atoms are 1.92 Å apart.", "atoms_as_element_x_y_z_spin": ["Si 0.68 -0.65 0.20 0.05", "H -0.68 0.65 -0.20 0.47", "O -2.09 0.72 -0.30 0.20", "O 1.68 0.64 0.51 0.05", "O 0.39 -0.76 -1.43 0.06", "O 1.58 -2.04 0.48 0.00", "O -0.50 -0.77 1.41 0.05", "Al 0.70 2.13 0.22 0.02", "O 0.36 2.18 -1.51 0.03", "O -0.57 2.18 1.50 0.02", "Al -2.44 -0.77 0.88 0.00", "Al -2.41 2.21 0.90 0.00", "Al -2.52 0.72 -2.04 0.00"]}, "spin_on_all_atoms_by_element": {"HSE06": {"Al": 0.05, "H": 0.47, "O": 0.43, "Si": 0.05}, "DD-PBE0": {"Al": 0.05, "H": 0.48, "O": 0.42, "Si": 0.05}, "r²SCAN": {"Al": 0.05, "H": 0.47, "O": 0.43, "Si": 0.05}, "PBEsol": {"Al": 0.06, "H": 0.44, "O": 0.44, "Si": 0.06}}, "isotopes": {"¹H": {"I": "1/2", "γ/2π_MHz/T": 42.577, "natural_abundance_percent": 99.9885, "tests_on_radicals": {"with s-like spin": {"all_electron_a_in_HSE06_MHz": 1440, "VASP's_error_percent": {"HSE06": 0, "r²SCAN": 1, "PBEsol": 0}}}}, "²⁹Si": {"I": "1/2", "γ/2π_MHz/T": -8.465, "natural_abundance_percent": 4.6832, "tests_on_radicals": {"with s-like spin": {"all_electron_a_in_HSE06_MHz": -416, "VASP's_error_percent": {"HSE06": 1, "r²SCAN": -5, "PBEsol": 2}}, "with pure p spin": {"all_electron_a_in_HSE06_MHz": -145, "VASP's_error_percent": {"HSE06": 3, "r²SCAN": -15, "PBEsol": 8}}, "VASP's_error_in_b_in_HSE06_percent": -1}}, "¹⁷O": {"I": "5/2", "γ/2π_MHz/T": -5.774, "Q_barn": -0.0256, "natural_abundance_percent": 0.038, "tests_on_radicals": {"with s-like spin": {"all_electron_a_in_HSE06_MHz": -275, "VASP's_error_percent": {"HSE06": 3, "r²SCAN": 15, "PBEsol": 6}}, "with pure p spin": {"all_electron_a_in_HSE06_MHz": -58.8, "VASP's_error_percent": {"HSE06": 5, "r²SCAN": 69, "PBEsol": 19}}, "VASP's_error_in_b_in_HSE06_percent": 2}}, "²⁷Al": {"I": "5/2", "γ/2π_MHz/T": 11.103, "Q_barn": 0.1466, "natural_abundance_percent": 100.0, "tests_on_radicals": {"with s-like spin": {"all_electron_a_in_HSE06_MHz": 640, "VASP's_error_percent": {"HSE06": -1, "r²SCAN": -5, "PBEsol": 0}}, "with pure p spin": {"all_electron_a_in_HSE06_MHz": -118, "VASP's_error_percent": {"HSE06": 4, "r²SCAN": 11, "PBEsol": -4}}, "VASP's_error_in_b_in_HSE06_percent": 0}}}, "about_the_shells": "No symmetry was imposed on the runs. The approximate point group has those of the crystal's operations that keep the nearby atoms within 0.07 Å (0.2 Å in a flexible network, if its bonds match), and the main spins and their couplings within 15%, in HSE06 or on a mesh if one was run. Spins and tensors are averaged over it, since the supercell and its k-point often have less symmetry than the defect. Where they split like nuclei by more than that, the group found is too low. A shell is the nuclei of one element that lie about as far from the defect's middle and whose principal values match within about 5% of the largest, by symmetry or by chance. Its values are their mean, and its place, neighbours and axis are those of one of them. Only the defect's own atoms, those with the most spin and the most strongly coupled are given, and none that lies nearly as close to the defect's image in the next cell. The values are for one frozen structure, whose spin can be gathered on fewer atoms than ESR finds. A real centre that hops or tunnels between like distortions shows their average, and one on another of the host's sites may differ.", "approximate_point_group": "C1", "shells": [{"nucleus": "¹H", "count": 1, "role": "the defect's own and the one with the most spin in HSE06", "place_Å": "-0.68 0.65 -0.20", "neighbours": "1 O at 1.41 Å", "spin_on_each_atom": {"HSE06": 0.47, "DD-PBE0": 0.477, "r²SCAN": 0.467, "PBEsol": 0.436}, "spin_in_its_sphere_in_HSE06": {"s": 0.189, "p": 0.011}, "isotropic_a_MHz": {"HSE06": 731, "DD-PBE0": 743, "r²SCAN": 757, "PBEsol": 657}, "axial_b_MHz": {"HSE06": 14.7, "DD-PBE0": 14.9, "r²SCAN": 15.0, "PBEsol": 13.8}, "principal_values_in_HSE06_MHz": [760, 723, 709], "axis_of_b_in_HSE06": "0.94 -0.20 0.27"}, {"nucleus": "²⁹Si", "count": 1, "role": "the defect's own", "place_Å": "0.68 -0.65 0.20", "from_the_nearest_atom_with_the_most_spin_Å": 1.92, "neighbours": "4 O at 1.66 to 1.70 Å", "spin_on_each_atom": {"HSE06": 0.051, "DD-PBE0": 0.051, "r²SCAN": 0.049, "PBEsol": 0.056}, "spin_in_its_sphere_in_HSE06": {"s": 0.003, "p": 0.02, "d": 0.021}, "isotropic_a_MHz": {"HSE06": -24.4, "DD-PBE0": -19.8, "r²SCAN": -28.5, "PBEsol": -46.6}, "axial_b_MHz": {"HSE06": -10.3, "DD-PBE0": -10.3, "r²SCAN": -10.3, "PBEsol": -10.5}, "principal_values_in_HSE06_MHz": [-45.0, -14.2, -14.1], "axis_of_b_in_HSE06": "-0.65 0.74 -0.18"}, {"nucleus": "¹⁷O", "count": 1, "place_Å": "-2.09 0.72 -0.30", "from_the_nearest_atom_with_the_most_spin_Å": 1.41, "neighbours": "1 H at 1.41 Å and 3 Al at 1.80 to 1.94 Å", "spin_on_each_atom": {"HSE06": 0.2, "DD-PBE0": 0.201, "r²SCAN": 0.201, "PBEsol": 0.188}, "spin_in_its_sphere_in_HSE06": {"s": 0.017, "p": 0.157}, "isotropic_a_MHz": {"HSE06": -149, "DD-PBE0": -155, "r²SCAN": -155, "PBEsol": -129}, "core's_part_of_a_in_HSE06_MHz": 25.7, "axial_b_MHz": {"HSE06": -32.6, "DD-PBE0": -33.0, "r²SCAN": -33.0, "PBEsol": -30.0}, "principal_values_in_HSE06_MHz": [-214, -116, -116], "axis_of_b_in_HSE06": "1.00 -0.04 0.04", "quadrupole_coupling_eQVzz/h_MHz": {"HSE06": 0.97, "DD-PBE0": 0.95, "r²SCAN": 0.96, "PBEsol": 0.95}, "η_in_HSE06": 0.97}, {"nucleus": "¹⁷O", "count": 1, "place_Å": "0.39 -0.76 -1.43", "from_the_nearest_atom_with_the_most_spin_Å": 2.16, "neighbours": "1 Si at 1.66 Å and 2 Al at 1.91 to 1.96 Å", "spin_on_each_atom": {"HSE06": 0.057, "DD-PBE0": 0.057, "r²SCAN": 0.059, "PBEsol": 0.061}, "spin_in_its_sphere_in_HSE06": {"s": 0.006, "p": 0.045}, "isotropic_a_MHz": {"HSE06": -53.7, "DD-PBE0": -54.6, "r²SCAN": -56.8, "PBEsol": -53.2}, "core's_part_of_a_in_HSE06_MHz": 7.16, "axial_b_MHz": {"HSE06": -10.0, "DD-PBE0": -9.99, "r²SCAN": -10.4, "PBEsol": -10.1}, "principal_values_in_HSE06_MHz": [-73.8, -43.8, -43.6], "axis_of_b_in_HSE06": "-0.48 0.62 0.62", "quadrupole_coupling_eQVzz/h_MHz": {"HSE06": -3.99, "DD-PBE0": -4.04, "r²SCAN": -3.86, "PBEsol": -3.68}, "η_in_HSE06": 0.94}, {"nucleus": "¹⁷O", "count": 1, "place_Å": "1.68 0.64 0.51", "from_the_nearest_atom_with_the_most_spin_Å": 2.47, "neighbours": "1 Si at 1.66 Å and 2 Al at 1.81 to 1.91 Å", "spin_on_each_atom": {"HSE06": 0.051, "DD-PBE0": 0.051, "r²SCAN": 0.052, "PBEsol": 0.054}, "spin_in_its_sphere_in_HSE06": {"s": 0.005, "p": 0.037}, "isotropic_a_MHz": {"HSE06": -40.3, "DD-PBE0": -40.7, "r²SCAN": -43.8, "PBEsol": -41.4}, "core's_part_of_a_in_HSE06_MHz": 6.09, "axial_b_MHz": {"HSE06": -8.52, "DD-PBE0": -8.53, "r²SCAN": -8.84, "PBEsol": -8.52}, "principal_values_in_HSE06_MHz": [-57.4, -31.9, -31.7], "axis_of_b_in_HSE06": "0.95 -0.06 0.31", "quadrupole_coupling_eQVzz/h_MHz": {"HSE06": 4.67, "DD-PBE0": 4.69, "r²SCAN": 4.54, "PBEsol": 4.4}, "η_in_HSE06": 0.66}, {"nucleus": "¹⁷O", "count": 1, "place_Å": "-0.50 -0.77 1.41", "from_the_nearest_atom_with_the_most_spin_Å": 2.15, "neighbours": "1 Si at 1.70 Å and 3 Al at 2.01 to 2.13 Å", "spin_on_each_atom": {"HSE06": 0.046, "DD-PBE0": 0.046, "r²SCAN": 0.047, "PBEsol": 0.049}, "spin_in_its_sphere_in_HSE06": {"s": 0.004, "p": 0.035}, "isotropic_a_MHz": {"HSE06": -37.8, "DD-PBE0": -38.4, "r²SCAN": -40.4, "PBEsol": -37.9}, "core's_part_of_a_in_HSE06_MHz": 5.72, "axial_b_MHz": {"HSE06": -8.09, "DD-PBE0": -8.1, "r²SCAN": -8.32, "PBEsol": -8.04}, "principal_values_in_HSE06_MHz": [-54.0, -29.7, -29.7], "axis_of_b_in_HSE06": "-0.15 -0.65 0.75", "quadrupole_coupling_eQVzz/h_MHz": {"HSE06": -3.59, "DD-PBE0": -3.64, "r²SCAN": -3.5, "PBEsol": -3.32}, "η_in_HSE06": 0.14}, {"nucleus": "¹⁷O", "count": 1, "place_Å": "0.36 2.18 -1.51", "from_the_nearest_atom_with_the_most_spin_Å": 2.27, "neighbours": "3 Al at 1.76 to 1.86 Å", "spin_on_each_atom": {"HSE06": 0.03, "DD-PBE0": 0.03, "r²SCAN": 0.031, "PBEsol": 0.034}, "spin_in_its_sphere_in_HSE06": {"s": 0.003, "p": 0.024}, "isotropic_a_MHz": {"HSE06": -28.1, "DD-PBE0": -28.6, "r²SCAN": -29.8, "PBEsol": -27.4}, "core's_part_of_a_in_HSE06_MHz": 3.71, "axial_b_MHz": {"HSE06": -5.38, "DD-PBE0": -5.35, "r²SCAN": -5.63, "PBEsol": -5.57}, "principal_values_in_HSE06_MHz": [-38.8, -22.7, -22.7], "axis_of_b_in_HSE06": "0.42 0.64 -0.64", "quadrupole_coupling_eQVzz/h_MHz": {"HSE06": 3.01, "DD-PBE0": 3.02, "r²SCAN": 2.84, "PBEsol": 2.78}, "η_in_HSE06": 0.17}, {"nucleus": "²⁷Al", "count": 1, "place_Å": "0.66 -2.22 -2.64", "from_the_nearest_atom_with_the_most_spin_Å": 4.0, "neighbours": "6 O at 1.86 to 1.99 Å", "spin_on_each_atom": {"HSE06": 0.006, "DD-PBE0": 0.006, "r²SCAN": 0.007, "PBEsol": 0.007}, "spin_in_its_sphere_in_HSE06": {"s": 0.002, "p": 0.003, "d": 0.001}, "isotropic_a_MHz": {"HSE06": 19.1, "DD-PBE0": 17.8, "r²SCAN": 20.6, "PBEsol": 25.2}, "axial_b_MHz": {"HSE06": 1.58, "DD-PBE0": 1.55, "r²SCAN": 1.62, "PBEsol": 1.71}, "principal_values_in_HSE06_MHz": [22.3, 17.6, 17.5], "axis_of_b_in_HSE06": "-0.12 0.77 0.63", "quadrupole_coupling_eQVzz/h_MHz": {"HSE06": 3.6, "DD-PBE0": 3.63, "r²SCAN": 3.42, "PBEsol": 3.49}, "η_in_HSE06": 0.27}], "agreement_between_methods": {"about": "Each is against HSE06. The overlap is 1 − Σ|s − s′|/Σ(|s| + |s′|) over all atoms, and is 1 where their spins are the same. The counts and the mean are over the shells above that have a principal value of 5 MHz or more in HSE06, and the mean is of the changes' sizes, in the principal value whose axis lies nearest to that of HSE06's largest.", "DD-PBE0": {"overlap_of_the_atoms'_spins": 0.99, "shells_with_the_same_sign_of_a": "8 of 8", "same_strongest_shell": true, "mean_change_in_the_largest_principal_value_percent": 3}, "r²SCAN": {"overlap_of_the_atoms'_spins": 0.99, "shells_with_the_same_sign_of_a": "8 of 8", "same_strongest_shell": true, "mean_change_in_the_largest_principal_value_percent": 6}, "PBEsol": {"overlap_of_the_atoms'_spins": 0.95, "shells_with_the_same_sign_of_a": "8 of 8", "same_strongest_shell": true, "mean_change_in_the_largest_principal_value_percent": 13}}, "host_crystal": {"space_group": "C2/m", "primitive_cell_Å": ["0.0000 2.9100 0.0000", "-1.3533 0.0000 5.4554", "5.9045 -1.4550 -0.0128"], "supercell_matrix": [[4, -1, 0], [1, -1, -2], [3, 2, 1]], "nearest_image_Å": 12.9}, "run_times": ["a rough start in PBEsol or PBEsol+U, an HSE06 relaxation, and the couplings in HSE06 and then in the three other methods, in VASP (191 atoms): 8,468 s on 16 vCPUs (Intel Xeon)."]}